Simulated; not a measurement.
{"formula": "CaSnO3", "space_group": "R-3", "property": "point defect", "of": {"defect": "Pm on Ca's site"}, "method": {"name": "HSE06 supercell at one k-point, with the atoms held where r²SCAN left them after a search in PBEsol, and corrected for its size, with the 4f electrons of Pm held in the core, as many as Pm³⁺ has", "program": "VASP 6.6.1, with our DFT code for the band gap and the permittivities, and pydefect 0.10.1 for the correction", "known_error": "This sort of defect wasn't checked systematically, but donors' levels deeper than 0.1 eV were 0.3 eV from measured ones on average, and anion vacancies' 0.5 eV; any level at which the 4f shell of Pm gains or loses an electron is missing, and so is any charge that needs one."}, "notes": ["Charges from +1 to −1 were calculated, in a supercell of 60 atoms whose images lie 9.8 Å apart. There, at one mean-value k-point, away from Γ, VASP relaxed nine defect structures with PBEsol, and then, with r²SCAN, the best at each charge that the defect held. A relaxation stops, often at its first step in the second functional, once it is predicted to gain under 4 meV more in the first or 8 meV in the second, and that gain is counted. One that runs out of steps may have up to 50 meV left. The size correction (after Kumagai and Oba) uses a static permittivity of 10.1.", "VASP then ran HSE06 on three of the defect's structures and on the perfect cell, with the atoms held. Those are the states that were stable in r²SCAN or might become so, and the hybrid hasn't tested any other charge. The valence-band top is the perfect cell's highest level, moved by r²SCAN's step from its k-point to the true top, and the gap of 4.8 eV is HSE06's by our DFT code. These values leave out spin–orbit coupling, which hardly changes the ground state's gap.", "Only the nearest neighbours are listed, so longer bonds may be left out.", "The remaining notes are on the crystal's structure and ground state.", "A real form can lie above another if it is made at high pressure or temperature. DFT can also misrank two forms, as r²SCAN puts rutile above anatase, and hcp Co above bcc.", "The gap in r²SCAN is typically 20 to 30% too narrow, by our tests."], "caution": "Some of these results are doubtful; see the notes after them.", "structure": {"cell": {"a": 5.502, "c": 15.3}, "sites": [["Ca", "6c", 0, 0, 0.1376], ["Sn", "6c", 0, 0, 0.3456], ["O", "18f", 0.0195, 0.3885, 0.924]], "relaxed_in": "r²SCAN", "starting_structure": "a measured one from the Crystallography Open Database"}, "values": {"host_band_gap_eV": 4.79, "stable_charges": [1, 0], "further_charges_may_be_stable": true, "transition_levels": [{"charges": "+1/0", "above_valence_band_eV": 4.74, "below_conduction_band_eV": 0.05, "kind": "shallow donor"}]}, "ground_state": {"method": "r²SCAN", "program": "our DFT code", "energy_above_hull_meV_per_atom": 13, "magnetic_order": "none"}, "notes_on_the_results": {"notes": ["As the Fermi level rises through the gap, the defect's charge goes from +1 to 0. (+1/0) is shallow: no deeper state of its electron was found, and a hydrogen-like model with a calculated band mass of 0.39 free-electron masses binds it by roughly 0.052 eV. No negative state was found to be stable in the gap (but no starting structure put a second electron into the first one's distortion).", "Counting from the valence-band top, the study from r²SCAN's energies, in the same gap, has (+1/0) at 4.73 eV. That study's energy at a charge of 0 isn't plain r²SCAN's, whose self-interaction tends to spread a carrier. The trapped electron's energy is taken from its orbital, as calculated in the same structure without that carrier. Not all of that study's levels are settled.", "At a charge of +1, it has 6 O at 2.28 to 2.45 Å, where Ca had 6 O at 2.29 to 2.46 Å.", "The 4f electrons of Pm are held in the core, so any band edge, level or trapping that they would bring is left out. At a charge of −1 the extra electrons spread widely from each of the search's usual starting structures that settled in PBEsol, whose conduction band lies too low. So four distorted starting structures were relaxed again at a k-point where that band lies 0.62 eV higher. The lowest structure that kept those electrons localised was relaxed in r²SCAN at the usual k-point, and kept them there too.", "A shallow level's depth isn't the hybrid's own, since the model takes its mass and permittivity from the study in r²SCAN. HSE06 often makes so wide a gap too narrow, by a few tenths of an eV or, in the widest, by over 2 eV, so levels may lie further from one edge or both than is given, and one just inside the true gap may be missed.", "The remaining notes are on the crystal's structure and ground state.", "The crystal lies 13 meV per atom above another structure of this formula, a measured one (COD 9015404) in space group Pnma."]}, "run_times": {"this_property": ["Our DFT code, HSE06 single point with band energies (10 atoms, 50 k-points, bands at 2 k-points): 24 s on 16 vCPUs (AMD EPYC).", "Our DFT code, r²SCAN single point with band energies (10 atoms, 196 k-points, bands at 4 k-points): 8 s on 4 vCPUs (AMD EPYC).", "Our DFT code, r²SCAN DFPT Γ-point phonons, permittivity and Born charges with their ground state (10 atoms, 4×4×4 k-mesh, further k-points of its own for the field's response): 13 s on 16 vCPUs (AMD EPYC).", "pydefect, finite-size charge corrections, 15 runs: 2 to 3 s each on 4 vCPUs (AMD EPYC), summing to 31 s.", "Its runs, timed or not, include those on the perfect crystal, and the semilocal search for the defect's structures."]}}